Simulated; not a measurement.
{"formula": "Tl2Ag2PtO6", "space_group": "C2/m", "property": "effective masses", "method": {"name": "r²SCAN without spin–orbit coupling or phonons, as the bare bands' conductivity masses, averaged over each edge's carriers at 300 K", "program": "The DFT code and BoltzTraP2 26.3.1"}, "notes": ["A carrier's mass is the harmonic mean over directions.", "The distance to the next band is the least at one k-point, among the states within 0.1 eV of the edge.", "Coordinates of k are in the reciprocal axes of the conventional cell.", "The remaining notes are on the crystal's structure and ground state.", "r²SCAN puts Cu's and Ag's filled d levels too high, so such a compound's gap is typically 0.8 to 1.5 eV too narrow, and can close."], "caution": "Some of these results are doubtful; see the notes after them.", "structure": {"cell": {"a": 5.826, "b": 9.959, "c": 6.111, "beta": 91.61}, "sites": [["Tl", "4g", 0, 0.3374, 0], ["Ag", "4h", 0, 0.1496, 0.5], ["Pt", "2a", 0, 0, 0], ["O", "4i", 0.2997, 0, 0.1675], ["O", "8j", 0.1322, 0.1499, 0.8237]], "relaxed_in": "r²SCAN", "starting_structure": "a calculated one from the Alexandria database"}, "values": {"electron_mass_mₑ": 0.55, "electron_masses_by_direction_mₑ": {"at 17° from the normal to the ab plane": 0.4, "along b": 0.59, "at 17° from a": 0.78}, "electron_density_of_states_mass_mₑ": 0.58, "effective_density_of_conduction_states_at_300_K_per_cm3": 1.1e+19, "conduction_bottom_at": "Γ", "distance_to_the_next_conduction_band_eV": 2.52, "hole_mass_mₑ": 2.7, "hole_masses_by_direction_mₑ": {"along [101]": 1.8, "along b": 3.6, "at 3° from [10−1]": 3.8}, "hole_density_of_states_mass_mₑ": 6.7, "effective_density_of_valence_states_at_300_K_per_cm3": 4.3e+20, "valence_top_at": "zone-boundary point k = (0.5, 0.5, −0.5)", "distance_to_the_next_valence_band_eV": 0.08}, "ground_state": {"method": "r²SCAN", "program": "dft", "energy_above_hull_meV_per_atom": 65, "magnetic_order": "none"}, "notes_on_the_results": {"notes": ["HSE06 puts the valence top near k = (0.21, 0, −0.31), so the holes' masses may differ from these.", "The gap of these bands, 0.58 eV, is well under HSE06's with spin–orbit coupling, 1.37, so their edges may be other states than the real ones, or have other shapes."], "on_the_method": {"known_error": "These bands' gap is far from HSE06's, which our tests don't cover, and a light band's mass can then be off by a factor of two or more."}}, "run_times": {"this_property": ["r²SCAN single point with band energies, 5 runs (11 atoms, 128 k-points): from 7 s (bands at 90 k-points) to 19 s (bands at 320 k-points) on 16 vCPUs (Intel Xeon), summing to 60 s.", "r²SCAN single point with band energies (11 atoms, 128 k-points, bands at 1 k-point): 12 s on 4 vCPUs (Intel Xeon).", "BoltzTraP2, band interpolation and Boltzmann transport (11 atoms, 4 bands, 605 irreducible k-points): 11 s on 4 vCPUs (AMD EPYC).", "Together these used 18 vCPU-minutes."]}}